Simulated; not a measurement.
{"formula": "MnCo6Al5", "space_group": "Cmmm", "property": "Raman spectrum", "method": {"name": "harmonic modes at Γ, from force constants by displacements in r²SCAN", "program": "The DFT code, with our own scripts for the modes and their symmetries", "known_error": "In our tests on 8 metals, half of 23 measured Raman lines were met within 2.1%, but three were 13 to 15% off."}, "notes": ["The lines' areas aren't calculated.", "Scattering by magnons is left out.", "The k-points can move a metal's low modes far: in our tests a denser mesh raised one by half in one metal, and made a large imaginary one real in another.", "The remaining notes are on the crystal's structure and ground state.", "r²SCAN puts the magnetic metals Cr, Fe and Co too low in energy beside many of their compounds, so one that has been made can seem unstable, most of all where that element is among its competing phases.", "r²SCAN can give a metal moments that are too large, or that the real one lacks, and can choose the wrong order."], "caution": "Some of these results are doubtful; see the notes after them.", "structure": {"cell": {"a": 4.037, "b": 12.124, "c": 5.604}, "sites": [["Mn", "2a", 0, 0, 0], ["Co", "4l", 0, 0.5, 0.2526], ["Co", "8n", 0, 0.1671, 0.2502], ["Al", "2d", 0, 0, 0.5], ["Al", "4i", 0, 0.3349, 0], ["Al", "4j", 0, 0.3329, 0.5]], "relaxed_in": "r²SCAN", "starting_structure": "a calculated one from the Alexandria database"}, "values": {"lines_allowed_by_symmetry": 15, "strongest_line_cm-1": null, "strongest_line_percent_of_area": null, "strongest_line_efficiency_1e-9_per_cm_per_sr": null, "total_efficiency_1e-9_per_cm_per_sr": null, "lines": [{"frequency_cm-1": 156, "symmetry": "B1g", "kinetic_energy_and_motion": "Co 74%, Al 26%"}, {"frequency_cm-1": 209, "symmetry": "B3g", "kinetic_energy_and_motion": "Co 93%"}, {"frequency_cm-1": 217, "symmetry": "B2g", "kinetic_energy_and_motion": "Co 100%"}, {"frequency_cm-1": 220, "symmetry": "Ag", "kinetic_energy_and_motion": "Co 89%"}, {"frequency_cm-1": 222, "symmetry": "B3g", "kinetic_energy_and_motion": "Co 97%"}, {"frequency_cm-1": 229, "symmetry": "B3g", "kinetic_energy_and_motion": "Co 90%"}, {"frequency_cm-1": 231, "symmetry": "Ag", "kinetic_energy_and_motion": "Co 85%, Al 15%"}, {"frequency_cm-1": 233, "symmetry": "B2g", "kinetic_energy_and_motion": "Co 100%"}, {"frequency_cm-1": 254, "symmetry": "Ag", "kinetic_energy_and_motion": "Co 100%"}, {"frequency_cm-1": 298, "symmetry": "B3g", "kinetic_energy_and_motion": "Al 90%"}, {"frequency_cm-1": 347, "symmetry": "B1g", "kinetic_energy_and_motion": "Al 100%"}, {"frequency_cm-1": 360, "symmetry": "Ag", "kinetic_energy_and_motion": "Al 84%, Co 16%"}, {"frequency_cm-1": 370, "symmetry": "Ag", "kinetic_energy_and_motion": "Al 90%"}, {"frequency_cm-1": 379, "symmetry": "B1g", "kinetic_energy_and_motion": "Al 74%, Co 26%"}, {"frequency_cm-1": 392, "symmetry": "B3g", "kinetic_energy_and_motion": "Al 90%"}], "optical_modes_by_where_symmetry_allows_them": {"Raman": "5Ag + 3B1g + 2B2g + 5B3g", "infrared": "6B1u + 6B2u + 5B3u", "neither Raman nor infrared": "Au"}}, "ground_state": {"method": "r²SCAN", "program": "dft", "energy_above_hull_meV_per_atom": 16, "magnetic_order": "antiferromagnetic"}, "notes_on_the_results": {"notes": ["In r²SCAN the crystal has no gap, so any laser would be in resonance.", "A separate calculation of its harmonic spectrum, by frozen waves, found no imaginary mode at its own wavevectors."]}, "run_times": {"this_property": ["r²SCAN finite-difference Γ-point phonons with their ground state (24 atoms, 288 k-points, spin-polarised): 97 min on 16 vCPUs (Intel Xeon)."]}}